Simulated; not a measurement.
{"formula": "Mn8Ge2B3", "space_group": "Pmmn", "property": "relaxed structure and formation energy", "method": {"name": "r²SCAN", "program": "dft", "known_error": "On magnetic metals in our tests, it missed measured formation enthalpies by 0.08 eV per atom and volumes by 2% on average. Its competing phases and elements may have used any of our builds. Put on one zero, their energies agreed within 0.13 meV per atom in nine of ten, but about one magnetic run in fifty ended in another state."}, "notes": ["A learned potential took the relaxation's first steps, and DFT finished it. No distortion of lower symmetry was looked for, except any that an order of spins or orbitals brings, so the crystal may be unstable against one.", "The hull is built from a list of measured and predicted phases of these elements, in the same method. Most of those were relaxed by a learned potential and then loosely by DFT, which in a few left the potential's cell as it was.", "In our tests the cohesive energies of 22 transition metals missed by 0.4 eV per atom on average, and a compound carries its elements' errors in proportion.", "The states at the Fermi level are averaged over about 0.1 eV.", "A label such as Mn1 counts that element's sites, in the structure's order.", "A non-collinear magnetic order, of which none was calculated, may be lower.", "r²SCAN can give a metal moments that are too large, or that the real one lacks, and can choose the wrong order.", "r²SCAN's large moments on Mn made several metals' volumes over 5% too large in our tests."], "caution": "Some of these results are doubtful; see the notes after them.", "structure": {"origin_choice": 2, "cell": {"a": 3.013, "b": 15.412, "c": 6.463}, "sites": [["Mn", "2a", 0.25, 0.25, 0.0812], ["Mn", "2b", 0.25, 0.75, 0.2885], ["Mn", "4e", 0.25, 0.0319, 0.2099], ["Mn", "4e", 0.25, 0.1065, 0.6416], ["Mn", "4e", 0.25, 0.6647, 0.6536], ["Ge", "4e", 0.25, 0.622, 0.0398], ["B", "2a", 0.25, 0.25, 0.4761], ["B", "4e", 0.25, 0.5299, 0.5308]], "relaxed_in": "r²SCAN", "before_relaxation": {"source": "a guess, made by putting other elements into another crystal's structure, and relaxing or resizing it with learned potentials", "space_group": "Pmmn", "origin_choice": 2, "cell": {"a": 3.066, "b": 15.367, "c": 6.32}, "sites": [["Mn", "2a", 0.25, 0.25, 0.08], ["Mn", "2b", 0.25, 0.75, 0.2957], ["Mn", "4e", 0.25, 0.0304, 0.201], ["Mn", "4e", 0.25, 0.1086, 0.6361], ["Mn", "4e", 0.25, 0.6633, 0.6576], ["Ge", "4e", 0.25, 0.6228, 0.0399], ["B", "2a", 0.25, 0.25, 0.4569], ["B", "4e", 0.25, 0.5287, 0.533]]}}, "values": {"formation_energy_eV_per_atom": -0.259, "energy_above_hull_meV_per_atom": 47, "cohesive_energy_eV_per_atom": 4.27, "band_gap_eV": 0.0, "states_at_fermi_level_per_eV_per_atom": 0.32, "unenhanced_sommerfeld_coefficient_mJ_per_K2_per_mol_of_atoms": 0.74, "density_g_per_cm3": 6.83, "volume_Å3_per_atom": 11.54, "magnetic_order": "antiferromagnetic", "kind_of_order_is_decided_in_this_method": true, "net_moment_μB_per_formula_unit": 0.0, "dimensions_of_bonding": 3, "is_polar": false, "nearest_neighbours_Å": {"B–B": 1.81, "Mn–B": 2.14, "Mn–Ge": 2.54}, "neighbours": {"Mn1": "1 B at 2.55 Å, 4 Ge at 2.60 Å and 8 Mn (4 at 2.63, 2 at 2.82 and 2 at 3.01 Å)", "Mn2": "2 B at 2.14 Å (89° apart), 2 Ge at 2.54 Å and 10 Mn at 2.70 to 3.01 Å", "Mn3": "3 B (2 at 2.25 and 1 at 2.28 Å), 3 Ge at 2.61 Å and 7 Mn at 2.69 to 3.02 Å", "Mn4": "4 B (2 at 2.21, 1 at 2.22 and 1 at 2.46 Å), 2 Ge at 2.56 Å and 9 Mn at 2.59 to 3.02 Å", "Mn5": "3 B (2 at 2.17 and 1 at 2.22 Å), 1 Ge at 2.58 Å and 10 Mn at 2.59 to 3.01 Å", "Ge": "9 Mn at 2.54 to 2.61 Å and 2 Ge at 3.01 Å", "B1": "9 Mn (6 at 2.14 to 2.17 and 3 at 2.46 to 2.55 Å)", "B2": "2 B at 1.81 Å (113° apart) and 7 Mn at 2.21 to 2.28 Å"}, "lowest_mixture_of_other_formulas": [{"formula": "Mn5Ge2", "space_group": "Ibam", "share_of_atoms": 0.538, "formation_energy_eV_per_atom": -0.169, "structure_is_from": "the Materials Project"}, {"formula": "MnB", "space_group": "Pnma", "share_of_atoms": 0.462, "formation_energy_eV_per_atom": -0.468, "structure_is_from": "the Materials Project"}], "energy_above_that_mixture_meV_per_atom": 47}, "notes_on_the_results": {"notes": ["The formation energy is relative to antiferromagnetic δ-Mn (lower in r²SCAN than its usual form), diamond Ge and α-rhombohedral B.", "Another structure of this formula, one built by analogy with a form of Ni₈Ge₂B₃, in space group Pmmn too, lies 5 meV per atom above the crystal, which counts as a tie, and has nearly the same volume.", "Against the structure on which the magnetic orders were first compared, the lowest one's relaxation strains the crystal by up to 2.4% and shifts atoms by up to 0.11 Å."]}, "run_times": {"relaxation_and_ground_state": ["The learned potential PET-OMat, first guess at the structure, which DFT may not use (26 atoms): 8 s on 4 vCPUs (Intel Xeon).", "r²SCAN single point (26 atoms, 36 k-points, spin-polarised): 25 s on 4 vCPUs (AMD EPYC).", "r²SCAN single point, 57 runs (spin-polarised): from 13 s (26 atoms, 140 k-points, light settings) to 73 s (52 atoms, 144 k-points) on 16 vCPUs, summing to 31 min.", "r²SCAN relaxation, 7 runs (spin-polarised): from 28 s (26 atoms, 140 k-points, 7 steps) to 2.4 min (52 atoms, 72 k-points, 8 steps) on 16 vCPUs (AMD EPYC), summing to 11 min.", "r²SCAN single point with band energies (52 atoms, 144 k-points, bands at 107 k-points, spin-polarised): 2.2 min on 16 vCPUs (AMD EPYC).", "Together these used 12 vCPU-hours."]}}